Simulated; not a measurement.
{"formula": "Mn3Zn7", "space_group": "C2/m", "property": "plasma frequency and Fermi velocity", "method": {"name": "r²SCAN", "program": "The DFT code and BoltzTraP2 26.3.1", "known_error": "In our tests on 28 metals, its plasma frequencies missed the measured ones by 13% in the median and were mostly too high, most of all in the magnets Fe and FeSn, at 1.7 and 2.6 times the measured."}, "notes": ["BoltzTraP2 interpolated the bands from 9434 irreducible k-points. The sums over the Fermi surface are at 300 K, without spin–orbit coupling. The plasma frequency is Drude's, unscreened. All electrons are taken to have one mean free path λ, which isn't calculated. Correlations that make electrons heavier are left out.", "These are the figures of the magnetic order that is given, and can change much with that order.", "The remaining notes are on the crystal's structure and ground state.", "r²SCAN can give a metal moments that are too large, or that the real one lacks, and can choose the wrong order."], "caution": "The crystal's structure or ground state is in some doubt; see the notes after the results.", "structure": {"cell": {"a": 13.787, "b": 3.934, "c": 5.352, "beta": 105.56}, "sites": [["Mn", "2a", 0, 0, 0], ["Mn", "4i", 0.199, 0, 0.609], ["Zn", "2c", 0, 0, 0.5], ["Zn", "4i", 0.1989, 0, 0.1105], ["Zn", "4i", 0.3969, 0, 0.1853], ["Zn", "4i", 0.4008, 0, 0.6887]], "relaxed_in": "r²SCAN", "starting_structure": "a calculated one from the Alexandria database"}, "values": {"plasma_frequency_eV": 6.36, "rms_fermi_velocity_1e5_m_per_s": 7.29, "resistivity_times_mean_free_path_1e-16_ohm_m2": 11.1, "lowest_plasma_frequency_eV": 5.82, "highest_plasma_frequency_eV": 6.71, "resistivity_times_mean_free_path_along_best_axis_1e-16_ohm_m2": 9.7, "resistivity_times_mean_free_path_along_worst_axis_1e-16_ohm_m2": 13.5, "spin_polarisation_of_current_percent": 66}, "ground_state": {"method": "r²SCAN", "program": "dft", "energy_above_hull_meV_per_atom": 19, "magnetic_order": "ferromagnetic", "kind_of_order_is_decided_in_this_method": false}, "notes_on_the_results": {"notes": ["The plasma frequency is 6.71 eV at 4° from c, 6.51 along b and 5.82 at 4° from the normal to the bc plane, with a root mean square of 6.36.", "The resistivity times λ is 9.70 × 10⁻¹⁶ Ω m² at 3° from c, 10.7 along b and 13.5 at 3° from the normal to the bc plane, with a harmonic mean of 11.1.", "The mean plasma frequency is 5.79 eV for the majority spin and 2.63 eV for the minority spin, which add in squares. In these sums the two spins have 0.13 and 0.28 states per eV and atom, with root-mean-square velocities of 11.9 and 3.62 × 10⁵ m/s. With one relaxation time, the current's spin polarisation is 66%, in favour of the majority spin.", "The remaining notes are on the crystal's structure and ground state.", "The magnetic order is undecided, since the lowest states are too close to rank with confidence."]}, "run_times": {"this_property": ["r²SCAN single point with band energies, 36 runs (10 atoms, 960 k-points, spin-polarised): from 25 s (bands at 471 k-points) to 57 s (bands at 472 k-points) on 16 vCPUs, summing to 24 min.", "BoltzTraP2, band interpolation and Boltzmann transport, 4 runs (10 atoms, 12 bands): from 26 s (164 irreducible k-points) to 88 s (3,128 irreducible k-points) on 4 vCPUs (AMD EPYC), summing to 3.0 min.", "BoltzTraP2, band interpolation and Boltzmann transport (10 atoms, 12 bands, 9,434 irreducible k-points): 3.8 min on 32 vCPUs (AMD EPYC).", "Together these used 8.6 vCPU-hours."]}}